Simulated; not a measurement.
{"film": "Al3Ti", "face": "Al₃Ti(110)", "precursor": "TiI4", "co_reactants": ["Al(CH3)2Cl", "H2"], "about": "A calculated cycle of thermal atomic layer deposition (ALD), in growth on one face of the film itself, so it says nothing of nucleation on another material. Its values are calculated, and use a measurement only where they say so. The precursor and the process may never have been tried, and volatility wasn't calculated. * marks an adsorbed species, (g) a gas and (s) a solid. Formulas show which atoms are joined, and no multiple bonds.", "caveat": "In rev-vdW-DF2's tests of this slab with Cl, CO and an adatom, a finer k-mesh than the energies' moved an energy of adsorption by up to 0.03 eV (1.9%), a wider cell (where the site was the same) by 0.007 eV (0.5%), and more held layers by 0.07 eV (4.5%), where the percentages are of those energies' mean size.", "series": ["Thermal ALD on Al₃Ti(110) with Al(CH3)2Cl and then H2, in which the metal's precursor changes", "Thermal ALD on Al₃Ti(110) from TiI4, in which the co-reactant changes", "Thermal ALD from TiI4 and Al(CH3)2Cl and then H2, in which the film or its face changes"], "conditions": "TiI4 at 10 Pa for 2 s, then Al(CH3)2Cl at 100 Pa for 10 s, then H2 at 100 Pa for 10 s, each followed by 5 s in vacuum. Single Al(CH3)2Cl units are in equilibrium with larger molecules, which are taken to land as such units with no barrier.", "method": {"slab": "The slab was cut from the crystal at rev-vdW-DF2's lattice (a = 3.833, c = 8.610 Å), and is 8.1 Å thick, with its lowest 57% of atoms held and Al outermost. In rev-vdW-DF2 it had the lowest surface energy of 23 endings of 9 low-index faces that aren't polar, each in its smallest cell, at chemical potentials midway between those of the film's equilibria with its two neighbouring solids.", "dft": "Plane-wave PAW DFT in our DFT code. Each adsorbed fragment and each step was calculated alone on a slab about 11 to 14 Å wide. Learned potentials proposed poses and paths, and rev-vdW-DF2 gave the structures and the adsorbates' harmonic vibrations. r²SCAN+rVV10, optB88-vdW and RPBE are single points on those. optB88-vdW is close kin to rev-vdW-DF2, so their agreement shows little. RPBE has no dispersion, and can leave a molecule unbound on those structures, which acts as a false barrier to its landing, so its kinetics means little for bulky precursors.", "network": "The steps were listed by rule: the loss of each ligand, the scissions of small fragments, chosen transfers of H and of ligands, and the ways to volatile products. A step outside that list may be faster. A metal complex or silane that any of our cycles doses is taken only in the pose in which it lands, even where a step makes it on the face. Some have a form that is lower by 0.2 to about 2 eV, so such a step can be far too slow. No step here joins C* to C2*, which can matter. The co-reactant by itself runs on all this cycle's steps, which depend on the precursor's ligands, so its own deposit, and whether growth counts as self-limited, can differ greatly between cycles on one face.", "rates": "Harmonic transition-state theory, on the adsorbates' own modes less a saddle's lowest, with those under 50 cm⁻¹ raised to that, and ideal gases with their full entropy. There's no tunnelling, and equivalent paths count once. Diffusion and a molecule's landing in its adsorbed state are assumed to have no barrier. An atom joins or leaves a solid, with no barrier, as a bare adatom. On a flat face a lone one usually lies well above the solid, so the last ligand may leave more easily at a real step or island. A metal atom can also do so with one of the face's O, as at a kink, and in a further run with one halogen. Either can give etching, which may or may not be real. Where DFT's layers of a compound film's own elements, or of Al or Zn, gather into islands, atoms also pass straight between those and the solids, which can speed etching as well as growth, though a step's values are a lone adatom's. Other atoms first have to leave theirs.", "simulation": "Our own mean-field rate equations, with 15 sites a nm² and nothing fitted to measurements, ran from the clean face for up to 100 cycles. Residues can go on building up for thousands, so even a growth that isn't marked as still changing may later fall, or stop. By-products never return, one with a metal, Si or B but no C or H leaves no faster than its vapour pressure in that functional allows (where it isn't also a reactant, and the calculated solids and 100 Pa of O2 can make it up; RPBE's is often many powers of ten above the others', and can give false etching), and the face keeps its structure. In a cycle, residues stay on top and block the face, and a solid that their chemical potentials favour is only noted. The precursor was also run by itself, on the steps that all its cycles on this face share, and once more with its metal's carbides, nitrides, oxides and phosphides free to grow and one atomic layer of the film within reach. Any carbon of its own can also become graphite, with no barrier, in a third such run, and in no other. In those three its own O, and its N except on a nitride, are crowded as its other fragments are. No other solid has a surface of its own, so the model can miss the growth of an oxide that ends a real window. The cycles ended sooner only where they repeated exactly, or were very slow to integrate. Any others are marked as still changing if their deposit varied by over 5% plus 0.005 atoms a nm² in the last 30, unless they swing. A swing's mean can depend on the time steps. The metal and each calculated compound of the film's two elements can grow, with no barrier to nucleation or to mixing, though a bare metal atom reaches a compound only through its pure solid, and one atomic layer of the earlier film can react in each cycle, or in the whole of a reactant's run by itself. Many windows rest on that depth. Bare foreign adatoms that are under 1e-20 a site name no solid, unless the face also holds islands of them, or bare carbon chains. A gas whose solids weren't calculated is assumed to have another halide's vapour pressure: TiI3 takes TiBr3's. In rev-vdW-DF2 at 300 °C, 37 pairs of one metal's like chlorides, bromides and iodides, of which at least one was under 100 Pa, differed by a mean 0.8 powers of ten (6% of the free energy of vaporisation), and Mo's and Rh's fluorides by up to 4.", "crowding": "A fragment's binding weakens as in DFT's layers of it, or of one with the same two or more atoms other than H, and steeply beyond the densest, which a small cell can make too sharp for a large ligand. Any other, and NH3, is raised by the layer's spreading pressure times its van der Waals footprint, and if it's volatile by at most its binding. Any attraction in DFT's layers is left out, unless single atoms gather into islands. A gas with a calculated vapour pressure counts as volatile above 1e-4 Pa, a sharp switch that can itself start or stop the growth. Only this cycle's own layers lend their curves, so another cycle on this face may crowd the same fragment differently. A molecule that may lie on top of the layer takes almost no room, so one that evaporates slowly can pile up past a layer. A metal complex's saddle is raised as its reactants are, and any other by the mean of its two sides. There are no hydrogen bonds between unlike species, so NH3 and H2O are hindered too much. In 5678 of our rev-vdW-DF2 calculations of a fragment or a saddle in a layer of another, made after this rule was chosen, the mean rise was 0.52 eV, and 0.80 eV by this rule, whose mean error was 0.50 eV (77% of the rises' mean size). 40% of those layers were of O, CO, Cl or F, and 75% on pure metals. A full layer can jam, since a step's products need their whole size in it, which can give a false lack of growth. Growth can be very sensitive to those sizes: making one residue 7% smaller cut one cycle's a hundredfold, and giving fragments that differ only in H their own sizes, in place of one, moved some onsets by over 200 K, in several functionals alike. The model also assumes that H crowds only H, that bare metal atoms crowd only each other, that a co-reactant's own O, N, halogen, Si, B, Al or Zn species crowd only each other (but for O beside a halide or oxide precursor), and that all the rest crowd each other. In DFT's layers those groups do crowd each other. The assumption stands in for a real layer's defects and for reactions on top of it, so the groups' amounts can add up to more than a real face holds. One further run has a single group."}, "checks_against_measurements": ["This model missed our pass mark against published processes (70% of each outcome right, and temperatures within 50 K, better than guessing their median and 75% in order). So did an earlier version, whose cases guided its changes. It ran at its own doses, on flat faces, and is fitted to no case, but wasn't built blind to any. Growth counted, self-limited or not, at any temperature that the paper tried, unless one foreign solid stayed favoured. The figures are rev-vdW-DF2's. Its new cases are too few for a pass. Of 6 processes that grew the metal, it grew it in 3, but all of those are just old cases with one more dose. In 6 that grew an oxide or a nitride, it grew no metal, but nothing else either. For 7 precursors, its temperatures of decomposition were a mean 219 K from the published ones (42% of the absolute temperature; +162 K with its sign), or 120 K (23%; +40 K) if their carbon can become graphite, against 85 K for guessing their median. Many of the published ones are only upper bounds, and one is disputed. On the old cases, which are no test of the changes, it grew the metal in 19 of the 24 that did (RPBE in 4, and rev-vdW-DF2 in 2 if every adsorbate crowds every other), and wrongly in 3 of the 11 that didn't. It was off by 78 K (16%; +58 K) in 18 lowest reported temperatures of growth, against 47 K for guessing, and by 267 K (50%; +255 K) in 8 of decomposition, or 126 K (24%; +37 K) with graphite, against 86 K. Temperatures outside 50 to 650 °C count as those ends, and without graphite 9 of the 15 precursors didn't decompose below 650 °C. Most of the processes that grew the metal burn the ligands of Ru, Rh or Ir, and none confirms the model's growth from a chloride, or of a silicide or an aluminide.", "Against the tabulated enthalpies of 26 whole reactions of 12 precursors (halides, carbonyls and RuO₄), for each molecule of precursor, the mean absolute error was 1.57 eV (47% of the mean size) in rev-vdW-DF2, 1.59 (47%) in r²SCAN+rVV10, 1.94 (57%) in optB88-vdW and 1.76 (52%) in RPBE. Every one was too far uphill in every method, so the methods' spread doesn't show this error. VASP repeated three of them in all but RPBE, and was a further 0.05 to 0.36 eV uphill (2% to 13% of the error). In rev-vdW-DF2, 93 differences between them of over 0.3 eV (5.1 on average) were 15% off, and 95% had the right sign. So rev-vdW-DF2 missed our pass mark (0.5 eV and 15%). For 3 that burn two precursors' ligands, the mean absolute error was 5.53 eV (8.9% of the mean size) in rev-vdW-DF2, 4.46 (7.1%) in r²SCAN+rVV10, 5.67 (9.1%) in optB88-vdW and 4.88 (7.8%) in RPBE. So rev-vdW-DF2 missed our pass mark (the same).", "Against 15 barriers of small molecules on Ru, Rh, Ir and NiAl, derived from measurements (three are those of functionals that match molecular beams, one of them RPBE), the mean absolute error was 0.41 eV (46% of the mean size) in rev-vdW-DF2, 0.50 (55%) in r²SCAN+rVV10, 0.35 (39%) in optB88-vdW and 0.16 (18%) in RPBE. On average rev-vdW-DF2 put the 7 from the gas 0.56 eV (77%) too low, the 5 splittings on the surface 0.29 eV (31%) too low and the 3 recombinations 0.28 eV (22%) too high. In rev-vdW-DF2, 29 differences between them of over 0.2 eV (0.87 on average) were 58% off, and 86% had the right sign. So rev-vdW-DF2 missed our pass mark (0.2 eV and 25%, with differences under 50% off and 85% right in sign). RPBE met it. Trends between faces are barely tested. No measured case had a halogen, a precursor or a large ligand, or was on Mo or a silicide.", "Against 9 binding energies of H, O and small molecules on Ru, Rh and Ir, derived from measurements, the mean absolute error was 0.33 eV (29% of the mean size) in rev-vdW-DF2, 0.49 (43%) in r²SCAN+rVV10, 0.33 (29%) in optB88-vdW and 0.29 (25%) in RPBE. In rev-vdW-DF2, all of them were too strong. RPBE's error is mostly that of NH₃ and two alkanes, which it binds too weakly or not at all. In rev-vdW-DF2, 7 differences between them of over 0.2 eV (0.61 on average) were 25% off, and 100% had the right sign. So rev-vdW-DF2 missed our pass mark (0.2 eV and 25%, with differences under 50% off and 85% right in sign). Trends between faces are barely tested. No measured case had a halogen, a precursor or a large ligand, or was on Mo or a compound."], "this_network": {"fragments": 68, "steps": {"with a saddle": 94, "with no saddle on their lowest proposed path": 6, "with an estimated top": 6, "dropped, since a fragment of theirs falls apart by itself": 2}, "layers": 12}, "how_steps_are_given": "Each functional's list is the reaction energy and the barrier (electronic, in eV), and log10 of the rate constant per second at 200, 300 and 400 °C. All are for the bare face, and count from reactants that lie apart, so crowding changes them. A rate is the constant times each reactant's coverage, and a landing's is for one site at its dose's pressure. The bonds and the prefactor are rev-vdW-DF2's, and the prefactor goes with the electronic barrier at 300 °C. The lists of fastest steps rank only scissions, chosen transfers and desorption, and not additions or most other reverse steps, which may be faster.", "cycle": {"simulation": "rev-vdW-DF2's at 275 °C", "outcome": "self-limited growth, with solid TiC favoured; a dose converts or removes nearly all of the main solid within reach, so the amounts may depend on that assumed depth", "its last cycle's balance for each Ti atom, to two figures, without traces but with side reactions, which an endless supply of gas can make huge": "37 [Al(CH3)2Cl]2(g) + 540000 Al(CH3)2Cl(g) + 3.2 TiI4(g) → 0.5 Al3Ti(s) + 0.5 TiAl2(s) + 1.2 TiCl4(g) + 270000 Al(CH3)3(g) + 6.5 AlH(CH3)2(g) + 5 Al(CH3)2I(g) + 270000 Al(CH3)Cl2(g) + 0.36 Al(CH3)ClI(g) + 29 AlCl3(g) + 0.095 AlClI2(g) + 1.4 AlI3(g) + TiI3(g) + 0.089 C2H4(g) + 9.4 C2H2(g) + 16 H2(g) + 0.096 CH3(g)", "route": "One closed route along that cycle's net flows, for one unit of TiAl2. Others run beside it, so its net reaction needn't be the balance. On balance this route takes up no H2.", "net": {"reaction": "9/2 [Al(CH3)2Cl]2(g) + TiI4(g) → TiAl2(s) + 4 Al(CH3)2I(g) + 3 AlCl3(g) + 5 C2H2(g) + 10 H2(g)", "electronic energy, and free energy at 200, 300 and 400 °C with each gas at 1 bar, in eV": {"rev-vdW-DF2": [22.23, 9.59, 7.43, 5.27], "r²SCAN+rVV10": [24.29, 11.65, 9.49, 7.33], "optB88-vdW": [22.62, 9.99, 7.83, 5.66], "RPBE": [20.45, 7.82, 5.66, 3.49]}, "agreement": "The functionals agree on the sign at 300 °C, where they differ by up to 3.83 eV, or 50% of its mean size.", "by_other_methods": {"about": "Enthalpy at 298 K, partly from measurement. The gases and the solid's free atoms are in each method, in Gaussians, with rev-vdW-DF2's vibrations. The atoms condense by their elements' measured enthalpies of sublimation (CRC Handbook, 2000), and a compound forms from its elements in rev-vdW-DF2. It has no spin–orbit coupling, whose lowering of a heavy atom would put deposition further downhill. No rate or simulation uses it. Against the tabulated enthalpies of 12 reductions of gaseous halides and oxides by H₂, the mean absolute error was 0.46 eV (20% of the mean size) in ωB97M-V, 0.55 (23%) in ωB97M(2) and 0.35 (15%) in CCSD(T). So ωB97M-V missed our pass mark (0.5 eV and 15%). On the 26 reactions by which the slabs' methods were checked, the mean absolute error was 0.72 eV (21% of the mean size) in ωB97M-V, 0.85 (25%) in ωB97M(2) and 0.32 (9.4%) in CCSD(T). On the 3 that burn ligands, the mean absolute error was 1.68 eV (2.7% of the mean size) in ωB97M-V, 1.68 (2.7%) in ωB97M(2) and 0.32 (2.1%) in CCSD(T) (on the 1 that gave a value). No scored case had Rh or Ir.", "enthalpy_at_25_°C_eV": {"CCSD(T)": 19.73, "ωB97M-V": 20.08, "ωB97M(2)": 20.53}}}, "doses": [{"dose": "TiI4", "sum": "2 Al3Ti(s) + TiI4(g) → TiAl2(s) + 2 TiAl(s) + 2 AlI2*", "steps": [{"step": "TiI4(g) → TiI4*", "rev-vdW-DF2": [-2.44, 0.0, 3.5, 3.5, 3.5], "r²SCAN+rVV10": [-2.67, 0.0, 3.5, 3.5, 3.5], "optB88-vdW": [-2.42, 0.0, 3.5, 3.5, 3.5], "RPBE": [-1.05, 0.0, 3.5, 3.5, 3.5]}, {"step": "TiI4* → TiI3* + I*", "rev-vdW-DF2": [-0.1, 0.09, 11.6, 11.8, 11.9], "r²SCAN+rVV10": [-0.06, 0.04, 12.2, 12.2, 12.3], "optB88-vdW": [-0.08, 0.08, 11.7, 11.9, 12.0], "RPBE": [-0.22, 0.05, 12.1, 12.1, 12.2], "bonds_at_the_saddle": "Ti–I 3.66 Å", "log10_prefactor": 12.6}, {"step": "TiI3* → TiI2* + I*", "rev-vdW-DF2": [0.16, 0.33, 8.6, 9.2, 9.7], "r²SCAN+rVV10": [0.1, 0.3, 8.9, 9.5, 9.9], "optB88-vdW": [0.13, 0.27, 9.2, 9.7, 10.1], "RPBE": [0.01, 9.9, 10.3, 10.6], "bonds_at_the_saddle": "Ti–I 4.68 Å", "log10_prefactor": 12.2}, {"step": "TiI2* → TiI* + I*", "rev-vdW-DF2": [0.56, 0.68, 5.0, 6.2, 7.1], "r²SCAN+rVV10": [0.5, 0.68, 4.9, 6.2, 7.1], "optB88-vdW": [0.55, 0.65, 5.3, 6.5, 7.3], "RPBE": [0.33, 0.6, 5.9, 7.0, 7.8], "bonds_at_the_saddle": "Ti–I 4.71 Å", "log10_prefactor": 12.2}, {"step": "1/2 Al3Ti(s) → 1/2 TiAl(s) + Al*", "times": "4", "reaction_energy_eV": {"rev-vdW-DF2": 0.42, "r²SCAN+rVV10": 0.49, "optB88-vdW": 0.39, "RPBE": 0.41}}, {"step": "TiI* → Ti* + I*", "rev-vdW-DF2": [0.76, 0.85, 3.4, 4.9, 6.0], "r²SCAN+rVV10": [0.86, 0.98, 2.0, 3.8, 5.0], "optB88-vdW": [0.76, 0.83, 3.5, 5.1, 6.1], "RPBE": [0.89, 0.95, 2.2, 4.0, 5.2], "bonds_at_the_saddle": "Ti–I 4.96 Å", "log10_prefactor": 12.4}, {"step": "Al* + I* → AlI*", "times": "2", "rev-vdW-DF2": [-0.14, 0.38, 8.3, 9.0, 9.5], "r²SCAN+rVV10": [-0.19, 0.43, 7.7, 8.5, 9.1], "optB88-vdW": [-0.15, 0.38, 8.3, 9.0, 9.5], "RPBE": [-0.2, 0.37, 8.4, 9.0, 9.5], "bonds_at_the_saddle": "Al–I 3.02 Å", "log10_prefactor": 12.3}, {"step": "AlI* + I* → AlI2*", "times": "2", "rev-vdW-DF2": [-0.3, 0.0, 12.8, 12.7, 12.6], "r²SCAN+rVV10": [-0.29, 0.0, 12.5, 12.5, 12.5], "optB88-vdW": [-0.29, 0.0, 12.7, 12.6, 12.6], "RPBE": [-0.2, 0.04, 11.9, 11.9, 12.0], "bonds_at_the_saddle": "Al–I 3.38 Å", "log10_prefactor": 12.7}, {"step": "Ti* → Ti(s)", "reaction_energy_eV": {"rev-vdW-DF2": -0.8, "r²SCAN+rVV10": -0.58, "optB88-vdW": -0.79, "RPBE": -0.67}}, {"step": "1/2 Ti(s) + Al* → 1/2 TiAl2(s)", "times": "2", "reaction_energy_eV": {"rev-vdW-DF2": -0.69, "r²SCAN+rVV10": -0.79, "optB88-vdW": -0.66, "RPBE": -0.66}}]}, {"dose": "Al(CH3)2Cl", "sum": "2 TiAl(s) + 9/2 [Al(CH3)2Cl]2(g) + 2 AlI2* → 2 Al3Ti(s) + 4 Al(CH3)2I(g) + 3 AlCl3(g) + 5 C2H2(g) + 10 H2(g)", "steps": [{"step": "[Al(CH3)2Cl]2(g) → 2 Al(CH3)2Cl*", "times": "9/2", "rev-vdW-DF2": [-0.81, 0.0, 4.4, 2.6, 1.0], "r²SCAN+rVV10": [-0.75, 0.0, 4.7, 3.8, 2.2], "optB88-vdW": [-0.73, 0.0, 4.5, 3.0, 1.4], "RPBE": [0.57, 0.57, -8.7, -9.1, -9.3]}, {"step": "Al(CH3)2Cl* → Al(CH3)2* + Cl*", "times": "2", "note": "Its top isn't a converged saddle, but is held where a learned potential's was.", "rev-vdW-DF2": [-0.05, 0.0, 13.0, 12.9, 12.8], "r²SCAN+rVV10": [-0.1, 0.0, 13.0, 13.1, 13.1], "optB88-vdW": [-0.05, 0.0, 12.8, 12.7, 12.7], "RPBE": [-0.16, 0.0, 13.0, 13.0, 12.9], "log10_prefactor": 12.9}, {"step": "Al(CH3)2Cl* → Al(CH3)Cl* + CH3*", "times": "7", "note": "Its lowest proposed path had no saddle. Any further barrier is the height of a pose on that path over the lowest one.", "rev-vdW-DF2": [-0.24, 0.0, 13.0, 13.1, 13.1], "r²SCAN+rVV10": [-0.27, 0.0, 13.0, 13.1, 13.1], "optB88-vdW": [-0.25, 0.0, 13.0, 13.1, 13.1], "RPBE": [-0.39, 0.0, 13.0, 13.1, 13.1], "log10_prefactor": 13.1}, {"step": "AlI2* + CH3* → Al(CH3)I2*", "times": "2", "rev-vdW-DF2": [-0.23, 0.06, 11.0, 11.1, 11.2], "r²SCAN+rVV10": [-0.28, 0.01, 11.5, 11.5, 11.5], "optB88-vdW": [-0.24, 0.08, 10.8, 10.9, 11.0], "RPBE": [-0.13, 9.4, 9.8, 10.1], "bonds_at_the_saddle": "Al–C 2.58 Å", "log10_prefactor": 11.6}, {"step": "Al(CH3)I2* → Al(CH3)I* + I*", "times": "2", "rev-vdW-DF2": [0.03, 0.03, 12.0, 12.0, 12.1], "r²SCAN+rVV10": [0.01, 0.03, 11.9, 12.0, 12.0], "optB88-vdW": [0.04, 0.04, 11.9, 12.0, 12.0], "RPBE": [-0.06, 0.03, 11.9, 12.0, 12.0], "bonds_at_the_saddle": "Al–I 3.20 Å", "log10_prefactor": 12.3}, {"step": "Al(CH3)2* + I* → Al(CH3)2I*", "times": "2", "note": "Its lowest proposed path had no saddle. Any further barrier is the height of a pose on that path over the lowest one. In DFT further bonds parted beyond its top.", "rev-vdW-DF2": [0.07, 0.07, 11.1, 11.1, 11.2], "r²SCAN+rVV10": [0.12, 0.12, 11.2, 11.3, 11.4], "optB88-vdW": [0.08, 0.08, 10.8, 10.9, 11.0], "RPBE": [0.19, 0.19, 9.7, 10.0, 10.2], "log10_prefactor": 11.8}, {"step": "Al(CH3)2I* → Al(CH3)2I(g)", "times": "4", "rev-vdW-DF2": [1.32, 1.32, 4.3, 6.6, 8.2], "r²SCAN+rVV10": [1.37, 1.37, 3.8, 6.2, 7.8], "optB88-vdW": [1.3, 1.3, 4.6, 6.8, 8.4], "RPBE": [0.38, 0.38, 13.0, 13.1, 13.1], "log10_prefactor": 18.2}, {"step": "Al(CH3)I* + CH3* → Al(CH3)2I*", "times": "2", "note": "Its lowest proposed path had no saddle. Any further barrier is the height of a pose on that path over the lowest one.", "rev-vdW-DF2": [0.12, 0.12, 10.8, 11.1, 11.3], "r²SCAN+rVV10": [0.13, 0.13, 10.7, 11.0, 11.3], "optB88-vdW": [0.13, 0.13, 10.8, 11.1, 11.3], "RPBE": [0.27, 0.27, 9.2, 9.8, 10.2], "log10_prefactor": 12.2}, {"step": "CH3* → CH2* + H*", "times": "10", "rev-vdW-DF2": [0.15, 0.98, 3.3, 4.8, 5.8], "r²SCAN+rVV10": [0.12, 0.95, 3.6, 5.0, 6.0], "optB88-vdW": [0.17, 1.08, 2.2, 3.9, 5.1], "RPBE": [0.5, 1.29, 0.0, 2.0, 3.5], "bonds_at_the_saddle": "C–H 1.68 Å", "log10_prefactor": 13.3}, {"step": "CH2* → CH* + H*", "times": "10", "rev-vdW-DF2": [0.23, 0.62, 7.5, 8.5, 9.2], "r²SCAN+rVV10": [0.24, 0.68, 6.9, 7.9, 8.7], "optB88-vdW": [0.27, 0.65, 7.2, 8.2, 8.9], "RPBE": [0.42, 0.71, 6.6, 7.7, 8.5], "bonds_at_the_saddle": "C–H 1.67 Å", "log10_prefactor": 14.0}, {"step": "2 CH* → C2H2*", "times": "5", "rev-vdW-DF2": [-0.17, 0.6, 6.7, 7.8, 8.6], "r²SCAN+rVV10": [-0.13, 0.7, 5.7, 7.0, 7.9], "optB88-vdW": [-0.13, 0.57, 7.0, 8.1, 8.9], "RPBE": [-0.27, 0.48, 8.0, 8.9, 9.5], "bonds_at_the_saddle": "C–C 2.08 Å", "log10_prefactor": 13.1}, {"step": "C2H2* → C2H2(g)", "times": "5", "rev-vdW-DF2": [2.27, 2.27, -6.8, -2.7, 0.2], "r²SCAN+rVV10": [2.4, 2.4, -8.2, -3.8, -0.7], "optB88-vdW": [2.22, 2.22, -6.2, -2.2, 0.6], "RPBE": [1.49, 1.49, 1.6, 4.2, 6.1], "log10_prefactor": 17.3}, {"step": "2 H* → H2*", "times": "10", "note": "Its top is the highest of several saddles.", "rev-vdW-DF2": [0.25, 0.7, 6.2, 7.6, 8.6], "r²SCAN+rVV10": [0.32, 0.78, 5.4, 7.0, 8.1], "optB88-vdW": [0.68, 6.4, 7.8, 8.8], "RPBE": [-0.02, 0.54, 7.9, 9.1, 9.9], "bonds_at_the_saddle": "H–H 0.78 Å", "log10_prefactor": 13.8}, {"step": "H2* → H2(g)", "times": "10", "rev-vdW-DF2": [0.05, 0.05, 11.3, 11.2, 11.1], "r²SCAN+rVV10": [0.05, 0.05, 11.3, 11.2, 11.2], "optB88-vdW": [0.06, 0.06, 11.1, 11.1, 11.0], "RPBE": [-0.01, 0.0, 11.9, 11.8, 11.6], "log10_prefactor": 11.7}, {"step": "Al(CH3)Cl* + Cl* → Al(CH3)Cl2*", "times": "7", "rev-vdW-DF2": [-0.22, 0.01, 12.3, 12.3, 12.3], "r²SCAN+rVV10": [-0.23, 0.03, 12.1, 12.1, 12.2], "optB88-vdW": [-0.23, 0.0, 12.4, 12.4, 12.4], "RPBE": [-0.14, 0.07, 11.6, 11.8, 11.9], "bonds_at_the_saddle": "Al–Cl 3.28 Å", "log10_prefactor": 12.4}, {"step": "Al(CH3)Cl2* → AlCl2* + CH3*", "times": "7", "rev-vdW-DF2": [0.38, 0.38, 8.6, 9.2, 9.6], "r²SCAN+rVV10": [0.44, 0.44, 8.6, 9.2, 9.7], "optB88-vdW": [0.38, 0.38, 8.4, 9.1, 9.5], "RPBE": [0.28, 0.37, 8.3, 9.0, 9.5], "bonds_at_the_saddle": "Al–C 2.65 Å", "log10_prefactor": 12.6}, {"step": "AlCl2* → AlCl* + Cl*", "times": "4", "rev-vdW-DF2": [0.34, 0.36, 8.8, 9.5, 10.0], "r²SCAN+rVV10": [0.35, 0.4, 8.5, 9.2, 9.7], "optB88-vdW": [0.34, 0.36, 8.9, 9.5, 10.0], "RPBE": [0.27, 0.33, 9.1, 9.8, 10.2], "bonds_at_the_saddle": "Al–Cl 3.19 Å", "log10_prefactor": 12.7}, {"step": "AlCl* → Al* + Cl*", "times": "4", "rev-vdW-DF2": [0.28, 0.68, 5.3, 6.5, 7.4], "r²SCAN+rVV10": [0.35, 0.83, 3.6, 5.2, 6.3], "optB88-vdW": [0.28, 0.67, 5.4, 6.6, 7.5], "RPBE": [0.33, 0.73, 4.8, 6.1, 7.1], "bonds_at_the_saddle": "Al–Cl 2.77 Å", "log10_prefactor": 12.5}, {"step": "AlCl2* + Cl* → AlCl3*", "times": "3", "rev-vdW-DF2": [-0.2, 0.04, 11.8, 11.9, 11.9], "r²SCAN+rVV10": [-0.23, 0.05, 11.6, 11.7, 11.8], "optB88-vdW": [-0.22, 0.03, 11.8, 11.9, 11.9], "RPBE": [-0.14, 0.11, 11.0, 11.2, 11.4], "bonds_at_the_saddle": "Al–Cl 3.10 Å", "log10_prefactor": 12.2}, {"step": "AlCl3* → AlCl3(g)", "times": "3", "rev-vdW-DF2": [2.06, 2.06, -4.8, -1.2, 1.4], "r²SCAN+rVV10": [2.14, 2.14, -5.7, -1.9, 0.8], "optB88-vdW": [2.05, 2.05, -4.6, -1.0, 1.5], "RPBE": [1.22, 1.22, 4.2, 6.3, 7.7], "log10_prefactor": 17.0}, {"step": "1/2 TiAl(s) + Al* → 1/2 Al3Ti(s)", "times": "4", "reaction_energy_eV": {"rev-vdW-DF2": -0.42, "r²SCAN+rVV10": -0.49, "optB88-vdW": -0.39, "RPBE": -0.41}}]}]}, "competing_reactions": {"fastest_steps_of_each_reactant_and_ligand": {"TiI4*": [{"step": "TiI4* → TiI3* + I*", "values": "as above"}, {"step": "TiI4* + Al* → TiI3* + AlI*", "rev-vdW-DF2": [-0.24, 0.29, 9.8, 10.3, 10.7], "r²SCAN+rVV10": [-0.25, 0.36, 9.0, 9.7, 10.2], "optB88-vdW": [-0.23, 0.28, 9.9, 10.4, 10.8], "RPBE": [-0.42, 0.29, 9.7, 10.3, 10.7], "bonds_at_the_saddle": "Ti–I 4.49 Å, I–Al 3.20 Å", "log10_prefactor": 12.9}, {"step": "TiI4* + Al(CH3)2* → Al(CH3)2I* + TiI3*", "note": "Its top is the highest of several saddles. In DFT further bonds parted beyond its top.", "rev-vdW-DF2": [-0.03, 0.2, 9.7, 10.1, 10.3], "r²SCAN+rVV10": [0.05, 0.18, 9.9, 10.2, 10.5], "optB88-vdW": [-0.01, 0.18, 9.9, 10.2, 10.5], "RPBE": [-0.03, 0.34, 8.2, 8.8, 9.3], "bonds_at_the_saddle": "Ti–I 3.83 Å, Al–I 2.93 Å", "log10_prefactor": 11.8}, {"step": "TiI4* → TiI4(g)", "rev-vdW-DF2": [2.44, 2.44, -7.6, -3.3, -0.3], "r²SCAN+rVV10": [2.67, 2.67, -10.1, -5.3, -2.0], "optB88-vdW": [2.42, 2.42, -7.4, -3.1, -0.1], "RPBE": [1.05, 1.05, 7.1, 8.9, 10.1], "log10_prefactor": 18.1}], "Al(CH3)2Cl*": [{"step": "Al(CH3)2Cl* → Al(CH3)Cl* + CH3*", "values": "as above"}, {"step": "Al(CH3)2Cl* → Al(CH3)2* + Cl*", "values": "as above"}, {"step": "Al(CH3)2Cl* + TiI4* → Al(CH3)2ClI* + TiI3*", "note": "Its top isn't a converged saddle, but is held where a learned potential's was.", "rev-vdW-DF2": [-0.07, 9.5, 9.9, 10.2], "r²SCAN+rVV10": [-0.01, 0.02, 11.5, 11.6, 11.6], "optB88-vdW": [-0.18, 0.2, 9.6, 10.0, 10.3], "RPBE": [-0.39, 0.36, 7.9, 8.6, 9.1], "log10_prefactor": 11.7}, {"step": "Al(CH3)2Cl* → Al(CH3)2Cl(g)", "rev-vdW-DF2": [1.05, 1.05, 6.6, 8.4, 9.6], "r²SCAN+rVV10": [1.09, 1.09, 6.1, 8.0, 9.3], "optB88-vdW": [1.03, 1.03, 6.8, 8.5, 9.7], "RPBE": [0.18, 0.18, 13.0, 13.1, 13.1], "log10_prefactor": 17.6}], "H2*": [{"step": "H2* → H2(g)", "values": "as above"}, {"step": "H2* → 2 H*", "note": "Its top is the highest of several saddles.", "rev-vdW-DF2": [-0.25, 0.45, 5.3, 6.2, 6.7], "r²SCAN+rVV10": [-0.32, 0.46, 5.3, 6.2, 6.7], "optB88-vdW": [0.47, 5.2, 6.0, 6.6], "RPBE": [0.02, 0.55, 4.3, 5.3, 6.0], "bonds_at_the_saddle": "H–H 0.78 Å", "log10_prefactor": 10.2}, {"step": "H2* + I* → HI* + H*", "rev-vdW-DF2": [1.19, 1.47, -4.9, -2.4, -0.6], "r²SCAN+rVV10": [1.24, 1.51, -5.3, -2.7, -0.8], "optB88-vdW": [1.24, 1.51, -5.2, -2.6, -0.8], "RPBE": [1.3, 1.53, -5.5, -2.8, -0.9], "bonds_at_the_saddle": "H–H 2.23 Å, H–I 1.66 Å", "log10_prefactor": 10.6}], "CH3*": [{"step": "CH3* → CH2* + H*", "values": "as above"}, {"step": "CH3* → CH3(g)", "rev-vdW-DF2": [1.94, 1.94, -4.3, -0.9, 1.4], "r²SCAN+rVV10": [1.76, 1.76, -2.4, 0.7, 2.8], "optB88-vdW": [1.95, 1.95, -4.4, -1.0, 1.3], "RPBE": [1.61, 1.61, -0.8, 2.0, 3.9], "log10_prefactor": 16.1}]}, "the_precursor_alone": {"about": "One dose and purge of the precursor on the clean face at 400 °C, in rev-vdW-DF2's simulation.", "gases_given_off_less_taken_up_per_nm2": {"TiI3(g)": 46, "TiI4(g)": -43, "AlI3(g)": 10, "AlI(g)": 0.3}, "left_on_each_nm2": {"I*": 1.8, "TiI3*": 0.4, "AlI2*": 0.39, "TiI2*": 0.23}, "one_of_its_routes": "1/12 Al3Ti(s) + TiI4(g) → 1/4 AlI3(g) + 13/12 TiI3(g)", "steps": [{"step": "TiI4(g) → TiI4*", "values": "as above"}, {"step": "TiI4* → TiI3* + I*", "values": "as above"}, {"step": "TiI3* → TiI3(g)", "times": "13/12", "rev-vdW-DF2": [3.04, 3.04, -13.8, -8.3, -4.5], "r²SCAN+rVV10": [3.02, 3.02, -13.5, -8.1, -4.3], "optB88-vdW": [2.97, 2.97, -13.0, -7.7, -3.9], "RPBE": [1.77, 1.77, -0.2, 2.9, 5.0], "log10_prefactor": 18.5}, {"step": "1/3 Al3Ti(s) → 1/3 Ti(s) + Al*", "times": "1/4", "reaction_energy_eV": {"rev-vdW-DF2": 0.56, "r²SCAN+rVV10": 0.66, "optB88-vdW": 0.54, "RPBE": 0.55}}, {"step": "Ti(s) → Ti*", "times": "1/12", "reaction_energy_eV": {"rev-vdW-DF2": 0.8, "r²SCAN+rVV10": 0.58, "optB88-vdW": 0.79, "RPBE": 0.67}}, {"step": "Al* + I* → AlI*", "times": "1/4", "values": "as above"}, {"step": "AlI* + I* → AlI2*", "times": "1/4", "values": "as above"}, {"step": "AlI2* + I* → AlI3*", "times": "1/4", "rev-vdW-DF2": [0.03, 0.03, 11.8, 11.9, 12.0], "r²SCAN+rVV10": [0.06, 0.07, 11.5, 11.6, 11.7], "optB88-vdW": [0.04, 0.05, 11.7, 11.8, 11.9], "RPBE": [0.14, 0.15, 10.6, 10.9, 11.1], "bonds_at_the_saddle": "Al–I 3.01 Å", "log10_prefactor": 12.2}, {"step": "AlI3* → AlI3(g)", "times": "1/4", "rev-vdW-DF2": [2.43, 2.43, -8.1, -3.8, -0.8], "r²SCAN+rVV10": [2.47, 2.47, -8.6, -4.2, -1.1], "optB88-vdW": [2.38, 2.38, -7.5, -3.3, -0.4], "RPBE": [1.36, 1.36, 3.3, 5.7, 7.3], "log10_prefactor": 17.6}, {"step": "Ti* + I* → TiI*", "times": "1/12", "rev-vdW-DF2": [-0.76, 0.09, 11.2, 11.4, 11.5], "r²SCAN+rVV10": [-0.86, 0.12, 10.9, 11.1, 11.3], "optB88-vdW": [-0.76, 0.07, 11.5, 11.6, 11.7], "RPBE": [-0.89, 0.06, 11.5, 11.6, 11.7], "bonds_at_the_saddle": "Ti–I 4.96 Å", "log10_prefactor": 12.2}, {"step": "TiI* + I* → TiI2*", "times": "1/12", "rev-vdW-DF2": [-0.56, 0.12, 11.0, 11.2, 11.4], "r²SCAN+rVV10": [-0.5, 0.18, 10.3, 10.7, 10.9], "optB88-vdW": [-0.55, 0.1, 11.3, 11.4, 11.6], "RPBE": [-0.33, 0.27, 9.5, 10.0, 10.3], "bonds_at_the_saddle": "Ti–I 4.71 Å", "log10_prefactor": 12.3}, {"step": "TiI2* + I* → TiI3*", "times": "1/12", "rev-vdW-DF2": [-0.16, 0.17, 10.3, 10.6, 10.9], "r²SCAN+rVV10": [-0.1, 0.2, 10.0, 10.4, 10.6], "optB88-vdW": [-0.13, 0.14, 10.6, 10.9, 11.1], "RPBE": [-0.01, 9.9, 10.3, 10.6], "bonds_at_the_saddle": "Ti–I 4.68 Å", "log10_prefactor": 12.1}]}, "by_thermodynamics": {"about": "Each reactant's most favourable overall reaction by itself or with the film, whatever its rate, among the calculated solids and this network's gases, by rev-vdW-DF2's free energy at 300 °C.", "TiI4": "none", "Al(CH3)2Cl": {"reaction": "2 Al3Ti(s) + Al(CH3)2Cl(g) → 1/3 AlCl3(s) + 2 TiC(s) + 20/3 Al(s) + 3 H2(g)", "electronic energy, and free energy at 200, 300 and 400 °C with each gas at 1 bar, in eV": {"rev-vdW-DF2": [-0.1, -1.39, -1.55, -1.71], "r²SCAN+rVV10": [0.02, -1.27, -1.43, -1.59], "optB88-vdW": [-0.08, -1.37, -1.53, -1.69], "RPBE": [1.24, -0.05, -0.2, -0.37]}, "agreement": "The functionals agree on the sign at 300 °C, where they differ by up to 1.35 eV, or 115% of its mean size."}, "H2": "none"}, "decomposition_in_the_gas": {"method": "Single points in Gaussian bases in our DFT code, on PBE0-D3(BJ) structures, for the single steps that a search with the learned potential OrbMol-v2 found likeliest. Saddles have transition-state theory's rates, and bonds that break without one a ceiling, from rejoining at every collision. The rates are for 10 Pa of the vapour in 100 Pa of N2, and are forward ones alone, so less is lost where the products rejoin. Surfaces, chains and routes of several steps aren't counted, and can be far faster. Against 5 measured rates of silanes' and aluminium alkyls' eliminations at high pressure, the rates were off by a mean factor of 18.1 in ωB97M-V, 19.8 in PBE0-D3(BJ) and 86.0 in r²SCAN-D4. As free-energy barriers, in ωB97M-V, 8 differences between them of over 0.2 eV (0.68 on average) were 29% off, and 100% had the right sign. So ωB97M-V missed our pass mark (tenfold, with differences under 50% off and 85% right in sign). No transition metal's rate was checked, nor the slowing at low pressure. These rates aren't in the simulation.", "TiI4": {"fastest_at_400_°C": "TiI4 → TiI3 + I", "doubts": ["Some of these results are doubtful; see the notes after them."], "log10 of a ceiling on the calculated channels' forward rate per second at 200, 300 and 400 °C": {"ωB97M-V": [-5.8, -2.7, -0.6], "PBE0-D3(BJ)": [-9.5, -5.7, -3.1], "r²SCAN-D4": [-12.3, -7.9, -4.9], "ωB97M(2)": [-12.8, -8.3, -5.2], "CCSD(T)": [-11.4, -7.2, -4.3]}, "notes_on_the_results": {"doubts": ["ωB97M-V's energy of TiI4 → TiI3 + I is 59 kJ/mol below CCSD(T)'s 280 (both electronic), so the main value is unsure."]}}, "Al(CH3)2Cl": {"fastest_at_400_°C": "Al(CH3)2Cl → Al(CH3)Cl + CH3", "doubts": ["Some of these results are doubtful; see the notes after them."], "log10 of a ceiling on the calculated channels' forward rate per second at 200, 300 and 400 °C": {"ωB97M-V": [-21.8, -14.8, -9.9], "PBE0-D3(BJ)": [-19.4, -12.7, -8.2], "r²SCAN-D4": [-18.0, -11.5, -7.2], "ωB97M(2)": [-21.3, -14.4, -9.6], "CCSD(T)": [-20.6, -13.8, -9.1]}, "notes_on_the_results": {"doubts": ["The splitting of Al2(CH3)4Cl2 isn't counted as decomposition. In ωB97M-V, 0.942% of the formula units in 10 Pa are single Al(CH3)2Cl at 100 °C, and 100% at 400 °C. The total lacks their reactions with each other, and the oligomers' own channels."]}}, "H2": {"fastest_at_400_°C": "H2 → 2 H", "log10 of a ceiling on the calculated channels' forward rate per second at 200, 300 and 400 °C": {"ωB97M-V": [-39.8, -31.6, -25.8], "PBE0-D3(BJ)": [-38.0, -30.1, -24.5], "r²SCAN-D4": [-39.4, -31.3, -25.6], "ωB97M(2)": [-39.8, -31.6, -25.8], "CCSD(T)": [-40.2, -31.9, -26.1]}}}}, "simulated_growth": {"about": "Simulated every 25 °C. Growth is the metal's atoms a nm² in the last cycle, and counts from 0.15. It's unlimited, as in chemical vapour deposition, if it's over 30 or if a dose of the precursor by itself still deposits over a quarter as much after 200 to 1,900 s of it, on the shared steps, which lack any traps or routes that this cycle's add. That deposit may then still be changing, by tenfold or more. What one reactant deposits otherwise is named at about that share, and etching is a net loss of the metal. Such rates assume an endless supply of gas. Self-limited growth needn't be saturated, since the cycle may clear the residues that stop a reactant by itself. A window is where growth is self-limited, the metal's share of the deposit is within 9 at.% of the film's, the precursor doesn't go on depositing with its residues, and no foreign solid is named. One is named only if it's favoured at the end of every dose (in unlimited growth, of the precursor's), among the elements and the incomplete set of compounds, nearly all binary, that were calculated. The face also has to hold over one atom a nm² of each of its foreign elements, even if only in whole ligands, so a solid may be favoured within a window too. Of several, the one that gains most for each of its atoms is named, though another may be more stable. All four functionals put every checked deposition from a halide, a carbonyl or RuO4 too far uphill, by about half of its enthalpy's mean size, so a lack of growth, or etching, may be false even where they agree.", "doubt": "TiI3 (which is assumed to be as volatile as TiBr3) leaves as fast as its vapour pressure in the model allows at 200 to 275 °C in r²SCAN+rVV10; 200 to 225 °C in optB88-vdW. That rate is an upper bound, and the pressure can be several powers of ten off, so any etching, onset or end of growth there is unsure. In rev-vdW-DF2 at 250 to 400 °C a dose converts or removes nearly all of the main solid in the one layer within reach, so with a deeper reach it might go on. Near or below the simulated amounts of C*, DFT's layers rebuild the face or react, so their saturation is unsure, and a real face may go on reacting.", "rev-vdW-DF2": {"°C": [100, 150, 200, 250, 300, 350, 400], "Ti in a cycle": [0, 0.013, 0.16, 0.59, 1.4, 0.75, -2.6], "Al in a cycle": [0, 0.013, 0.29, 1.2, 4.1, 2.3, -8.0], "Ti from the precursor alone": [0, 0, -0.011, -0.039, "etches all within reach", "etches all within reach", "etches all within reach"], "earlier_cycles_that_did_grow_where_the_last_doesn't,_if_ten_or_more": {"100 °C": 10}, "at_175_°C_where_the_cycles_give_no_growth": {"left_on_each_nm2": {"C*": 6.6, "TiCl4*": 1.3, "C2H2*": 0.99}, "most_limiting_step": "CH3* → CH2* + H*, in the dose and purge of Al(CH3)2Cl. Its barrier on the bare face is 0.98 eV. Made ten times faster both ways, it raises the growth a few cycles later from 0.09 to 0.31, the most of 23 tried that pile up no residue. Over the last 20 of 200 more cycles the mean growth is 0.31 with that haste, and 0.09 without."}}, "r²SCAN+rVV10": {"°C": [100, 150, 200, 250, 300, 350, 400], "Ti in a cycle": [0.0055, 0.0097, 0.038, 0.0064, -3.0, -2.5, 0], "Al in a cycle": [0, 0.018, 0.076, 0.013, -9.1, -7.6, 91], "Ti from the precursor alone": [0, -0.013, -0.022, "etches all within reach", "etches all within reach", "etches all within reach", "etches all within reach"], "atoms from Al(CH3)2Cl alone, in one dose after a long exposure of the clean face": [0, 0, 0, 0, 0, 3.5, 110], "still_changing_in_the_last_cycle": "100 °C", "at_250_°C_where_the_cycles_give_no_growth": {"left_on_each_nm2": {"C*": 4.8}, "most_limiting_step": "CH3* → CH2* + H*, in the dose and purge of Al(CH3)2Cl. Its barrier on the bare face is 0.95 eV. Made ten times faster both ways, it raises the growth a few cycles later from 0.0064 to 0.96, the most of 32 tried that pile up no residue. Over the last 20 of 200 more cycles the mean growth is 0.96 with that haste, and 0.0064 without."}}, "optB88-vdW": {"°C": [100, 150, 200, 250, 300, 350, 400], "Ti in a cycle": [0, 0, -0.0072, -0.073, -0.44, -2.0, -3.8], "Al in a cycle": [0, 0, -0.022, -0.22, -1.3, -5.9, -11], "Ti from the precursor alone": [0, 0, -0.0059, "etches all within reach", "etches all within reach", "etches all within reach", "etches all within reach"], "atoms from Al(CH3)2Cl alone, in one dose after a long exposure of the clean face": [0, 0, 0, 0, 0, 0.0085, 31], "at_250_°C_where_the_cycles_give_no_growth": {"left_on_each_nm2": {"C*": 11, "TiCl4*": 0.63, "TiCl3*": 0.18}}}, "RPBE": {"°C": [100, 150, 200, 250, 300, 350, 400], "Ti in a cycle": [-0.0065, -0.15, -1.6, -3.8, -3.8, -3.7, -3.6], "Al in a cycle": [-0.019, -0.45, -4.9, -11, -11, -11, -11], "Ti from the precursor alone": [0.011, "etches all within reach", "etches all within reach", "etches all within reach", "etches all within reach", "etches all within reach", "etches all within reach"], "atoms from Al(CH3)2Cl alone, in one dose after a long exposure of the clean face": [0, 0, 0.011, 0, 1.8, 0.78, 0], "at_125_°C_where_the_cycles_give_no_growth": {"left_on_each_nm2": {"Al(CH3)*": 0.13}}}, "rev-vdW-DF2, if every adsorbate crowds every other": {"50 to 75 °C": "no growth of Al3Ti", "100 to 275 °C": "no growth of Al3Ti, with solid TiC favoured", "300 to 325 °C": "etching, with solid TiC favoured", "350 °C": "no growth of Al3Ti, with solid TiC favoured; a dose converts or removes nearly all of the main solid within reach, so the amounts may depend on that assumed depth", "375 to 400 °C": "etching, with solid TiC favoured; a dose converts or removes nearly all of the main solid within reach, so the amounts may depend on that assumed depth", "425 to 575 °C": "etching, with solid C favoured; a dose converts or removes nearly all of the main solid within reach, so the amounts may depend on that assumed depth", "600 to 650 °C": "etching; a dose converts or removes nearly all of the main solid within reach, so the amounts may depend on that assumed depth"}, "rev-vdW-DF2, if a metal atom can join or leave the film with one halogen, as at a kink": {"50 to 200 °C": "no growth of Al3Ti, with solid TiC favoured", "225 °C": "no growth of Al3Ti, with solid TiC favoured; a dose converts or removes nearly all of the main solid within reach, so the amounts may depend on that assumed depth", "250 to 325 °C": "self-limited growth, with solid TiC favoured; a dose converts or removes nearly all of the main solid within reach, so the amounts may depend on that assumed depth", "350 °C": "self-limited growth, with solid C favoured; a dose converts or removes nearly all of the main solid within reach, so the amounts may depend on that assumed depth", "375 to 600 °C": "etching, with solid C favoured; a dose converts or removes nearly all of the main solid within reach, so the amounts may depend on that assumed depth", "625 to 650 °C": "etching; a dose converts or removes nearly all of the main solid within reach, so the amounts may depend on that assumed depth"}}, "one_simulated_cycle": {"about": "Cycle 10 of rev-vdW-DF2's simulation at 275 °C, on each nm². Only the largest amounts are given.", "doses": [{"dose": "TiI4", "gases_given_off_less_taken_up": {"TiI4(g)": -2.8, "AlI3(g)": 1.2, "TiI3(g)": 0.89, "AlClI2(g)": 0.083, "TiCl4(g)": 0.012, "AlCl2I(g)": 0.005}, "left_after_its_purge": {"C*": 8.1, "AlI2*": 1.1, "TiI3*": 0.42, "AlI3*": 0.25, "I*": 0.17, "TiI2*": 0.16}, "change_in_solids": {"TiAl(s)": 3.1, "Al3Ti(s)": -2.1, "TiAl2(s)": 0.27}}, {"dose": "Al(CH3)2Cl", "gases_given_off_less_taken_up": {"Al(CH3)2Cl(g)": -470000, "Al(CH3)3(g)": 240000, "Al(CH3)Cl2(g)": 240000, "[Al(CH3)2Cl]2(g)": -32, "AlCl3(g)": 26, "H2(g)": 18, "C2H2(g)": 8.1}, "left_after_its_purge": {"C*": 11, "AlCl2*": 1.1, "Cl*": 0.14, "AlCl*": 0.14, "C2*": 0.13}, "change_in_solids": {"TiAl(s)": -3.1, "Al3Ti(s)": 3.1, "TiAl2(s)": -0.4}}, {"dose": "H2", "gases_given_off_less_taken_up": {"H2(g)": -4.5, "Al(CH3)Cl2(g)": 1.1, "Al(CH3)2Cl(g)": 0.82, "C2H2(g)": 0.19, "C2H4(g)": 0.076, "AlCl3(g)": 0.011, "Al(CH3)3(g)": 0.0073}, "left_after_its_purge": {"C*": 7.8, "C2*": 0.25}, "change_in_solids": {"TiAl2(s)": 0.57, "Al3Ti(s)": -0.56}}]}, "simulated_window_up_to_400_°C": {"rev-vdW-DF2": "none", "r²SCAN+rVV10": "none", "optB88-vdW": "none", "RPBE": "none", "agreement": "No functional has one.", "rev-vdW-DF2, if every adsorbate crowds every other": "none", "rev-vdW-DF2, if a metal atom can join or leave the film with one halogen, as at a kink": "none", "self-limited growth, without the window's other conditions": {"rev-vdW-DF2": "200 to 350 °C", "r²SCAN+rVV10": "none", "optB88-vdW": "none", "RPBE": "none"}}}